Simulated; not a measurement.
{"formula": "BaTm2NiO5", "space_group": "Pnma", "property": "band gap and magnetic moments under pressure", "method": {"name": "r²SCAN+U (U = 2.4 eV on Ni), from cells of slightly less and more volume with the shape and atoms relaxed, at 0 K", "program": "our DFT code", "known_error": "In our tests of r²SCAN on nine mostly stiff crystals without moments, the gap's dE/d ln V was on average 1.0 eV from the measured one and its dE/dP 7 meV per GPa, though a soft crystal's error per GPa can be many times that, and those tests say nothing of a magnet's slopes; none of those tests used our PAW files with 4f in the core."}, "notes": ["With 4f held in the core, the band edges are those of the other electrons, and the real crystal may have a 4f level between them.", "The remaining notes are on the crystal's structure and ground state.", "Tm is calculated as trivalent, with its 4f electrons held in the core, so their moment and levels are left out. Its PAW file is pslibrary's, regenerated with an added f projector that was set by agreement with VASP.", "Tm's empty 4f level may really lie below the conduction band, and narrow the gap.", "In our tests on oxides of divalent Mn or Ni, the gap in r²SCAN with a U was mostly too narrow, by up to 1.8 eV.", "r²SCAN+U can choose the wrong magnetic order, or give one to a crystal that really has none."], "structure": {"cell": {"a": 12.132, "b": 5.626, "c": 6.92}, "sites": [["Ba", "4c", 0.096, 0.25, 0.078], ["Tm", "4c", 0.208, 0.25, 0.6242], ["Tm", "4c", 0.4259, 0.25, 0.9011], ["Ni", "4c", 0.343, 0.25, 0.3051], ["O", "4c", 0.3955, 0.25, 0.5774], ["O", "8d", 0.0648, 0.5026, 0.6685], ["O", "8d", 0.2251, 0.5004, 0.3658]], "relaxed_in": "r²SCAN+U (U = 2.4 eV on Ni)", "starting_structure": "a measured one from the Crystallography Open Database"}, "values": {"gap_slope_with_pressure_meV_per_GPa": -12.9, "gap_slope_with_log_volume_eV": 1.92, "least_direct_gap_slope_with_log_volume_eV": 1.92, "log_moment_slope_with_log_volume": 0.03, "hydrostatic_bulk_modulus_GPa": 149}, "ground_state": {"method": "r²SCAN+U", "program": "our DFT code", "energy_above_hull_meV_per_atom": 0, "band_gap_eV": 2.36, "magnetic_order_without_4f_moments": "antiferromagnetic"}, "notes_on_the_results": {"notes": ["With 2% less and more volume (steps of 0.02 in ln V), and the shape and atoms relaxed, in the same magnetic order, the pressure changes by +3.10 and −2.85 GPa, which is a bulk modulus of 149 GPa. Each 1% of volume changes a by 0.29%, b by 0.28% and c by 0.42%.", "The r²SCAN+U gap changes by −40 meV when squeezed and by +36 meV when stretched, so dE/d ln V is 1.92 eV and dE/dP is −12.9 meV per GPa.", "The gap stays direct, so the least direct gap has nearly the same slope.", "The integral of the spin density's size, which is 0.23 μB per atom, changes by −0.06% when squeezed and by +0.05% when stretched, so d ln m/d ln V is 0.03."]}, "run_times": {"this_property": ["Our DFT code, r²SCAN+U relaxation in a fixed cell, 6 runs (36 atoms, 80 k-points, spin-polarised): from 2.4 min (3 steps) to 6.0 min (5 steps) on 16 vCPUs (Intel Xeon), summing to 21 min.", "Our DFT code, r²SCAN+U single point with band energies, 3 runs (36 atoms, 80 k-points, bands at 29 k-points, spin-polarised): 1.8 to 3.1 min each on 16 vCPUs (Intel Xeon), summing to 6.7 min.", "Together these used 7.4 vCPU-hours."]}}